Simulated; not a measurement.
{"formula": "Na2AuP", "space_group": "Cmcm", "property": "spin–orbit splittings at the band edges", "method": {"name": "r²SCAN with spin–orbit coupling", "program": "dft", "known_error": "In our tests on 11 semiconductors with no atom heavier than tellurium, r²SCAN's split-off energies were typically 5% under the measured ones (in Carrier and Wei, arXiv:cond-mat/0403409), while its gaps are usually too narrow, and its spin splittings have had only one test against measurement (Sakano et al., arXiv:1205.3005)."}, "notes": ["The bands, and so the gap, were made self-consistent with spin–orbit coupling, with no atom moved.", "The crystal has an inversion, which with time reversal keeps every level twofold, so no band's spins are split.", "Coordinates of k are in the reciprocal axes of the conventional cell.", "The remaining notes are on the crystal's structure and ground state.", "With spin–orbit coupling a gap in r²SCAN is usually too narrow, so it needn't be nearer the real one than the gap without."], "values": {"r²SCAN_gap_without_the_coupling_eV": 0.51, "r²SCAN_gap_with_the_coupling_eV": 0.4, "valence_top_at": "zone-boundary point k = (1, 0, 0)", "conduction_bottom_at": "Γ", "valence_spin_splitting_meV": 0, "valence_spin_splitting_coefficient_α_eV_Å": 0, "conduction_spin_splitting_meV": 0, "conduction_spin_splitting_coefficient_α_eV_Å": 0}, "structure": {"cell": {"a": 8.644, "b": 6.858, "c": 5.755}, "sites": [["Na", "8g", 0.1785, 0.3526, 0.25], ["Au", "4a", 0, 0, 0], ["P", "4c", 0, 0.7194, 0.25]], "relaxed_in": "r²SCAN", "starting_structure": "a calculated one, made by putting other elements into a structure from the Materials Project or the Crystallography Open Database and relaxing it with the learned potential PET-OMat"}, "ground_state": {"method": "r²SCAN", "program": "dft", "energy_above_hull_meV_per_atom": 0, "magnetic_order": "none"}, "notes_on_the_results": {"notes": ["Without the coupling, neither edge is a threefold level that lies clear of the other bands, so no split-off energy is given.", "The remaining notes are on the crystal's structure and ground state.", "At its size, the gap in r²SCAN is typically 20 to 40% too narrow, by our tests, and can be under half the real one."]}, "run_times": {"this_property": ["r²SCAN+SOC single point with band energies (8 atoms, 96 k-points, with a search for the band edges over many further k-points): 6 s on 16 vCPUs (AMD EPYC)."]}}